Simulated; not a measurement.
{"formula": "WNi6Al", "space_group": "P4/mmm", "property": "electric field gradients and quadrupole couplings", "method": {"name": "r²SCAN", "program": "our DFT code", "known_error": "In our tests on 74 crystals, 83 quadrupole couplings of various elements lay typically 10% from the measured ones, and within 25% four times in five, though small ones can be far off."}, "notes": ["The gradients are for atoms at rest. Vzz is the tensor's principal value of largest size. A coupling is the size of eQVzz/h, for the isotope's tabulated quadrupole moment Q (Stone, IAEA, INDC(NDS)-0833, 2021). A site's number counts its element's sites in the structure's order.", "Spin–orbit coupling is left out, which can move the gradients at and beside W. In our tests it moved some heavy elements' by next to nothing, and Bi's in Bi₂Se₃ by over half.", "We haven't compared a gradient at W with measurement, so the known error doesn't cover it."], "caution": "Some of these results are doubtful; see the notes after them.", "structure": {"cell": {"a": 3.566, "c": 7.106}, "sites": [["W", "1a", 0, 0, 0], ["Ni", "1c", 0.5, 0.5, 0], ["Ni", "1d", 0.5, 0.5, 0.5], ["Ni", "4i", 0, 0.5, 0.2494], ["Al", "1b", 0, 0, 0.5]], "relaxed_in": "r²SCAN", "starting_structure": "a calculated one, made by putting other elements into a structure from the Materials Project or the Crystallography Open Database and relaxing it with the learned potential PET-OMat"}, "values": {"sites": {"W": {"Vzz_1e21_V_per_m2": 5.6, "asymmetry": 0.0}, "Ni1": {"Vzz_1e21_V_per_m2": -2.56, "asymmetry": 0.0, "isotope": "61Ni", "quadrupole_coupling_size_MHz": 10.0, "highest_NQR_line_MHz": 5.02}, "Ni2": {"Vzz_1e21_V_per_m2": -2.68, "asymmetry": 0.0, "isotope": "61Ni", "quadrupole_coupling_size_MHz": 10.5, "highest_NQR_line_MHz": 5.25}, "Ni3": {"Vzz_1e21_V_per_m2": -2.7, "asymmetry": 0.23, "isotope": "61Ni", "quadrupole_coupling_size_MHz": 10.6, "highest_NQR_line_MHz": 5.35}, "Al": {"Vzz_1e21_V_per_m2": 0.06, "asymmetry": 0.0, "Vzz_axis": "along c", "isotope": "27Al", "quadrupole_coupling_size_MHz": 0.202, "highest_NQR_line_MHz": 0.06}}}, "ground_state": {"method": "r²SCAN", "program": "our DFT code", "energy_above_hull_meV_per_atom": 24, "magnetic_order": "none"}, "notes_on_the_results": {"notes": ["By Löwdin's projections, Al's p orbital along the axis of Vzz holds 0.92 electrons, and the two across it 0.88 each on average. These counts move charge from anions to cations, so they compare only between sites with like neighbours, and to about 0.03 electron. In our tests an imbalance of under 0.2 electron followed the gradient poorly.", "The gradient at Ni1, Ni2 and Ni3 is less sure than the known error says. In our repeats of gradients over 0.3 × 10²¹ V/m² that passed our other checks, our DFT code's and VASP's sizes differed by over a quarter at 17 of 48 sites of Ni and 12 of 44 of Ir, against 4% of all others.", "At W, Ni1, Ni2 and Ni3, a coarser mesh of k-points may change the gradient by up to a quarter, or by 0.04 × 10²¹ V/m² where it is small."]}, "run_times": {"this_property": ["Our DFT code, r²SCAN single point with electric field gradients (8 atoms, 4,096 k-points): 19 s on 16 vCPUs (AMD EPYC).", "Our DFT code, r²SCAN single point with electric field gradients (8 atoms, 1,944 k-points): 33 s on 4 vCPUs (AMD EPYC).", "Our DFT code, r²SCAN single point (8 atoms, 968 k-points): 28 s on 4 vCPUs (AMD EPYC).", "Together these used 9.1 vCPU-minutes."]}}